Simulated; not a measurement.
{"formula": "CuInHfS4", "space_group": "Imma", "property": "band gap under pressure", "method": {"name": "r²SCAN, from cells of slightly less and more volume with the shape and atoms relaxed, at 0 K", "program": "dft", "known_error": "In our tests of r²SCAN on nine mostly stiff crystals without moments, the gap's dE/d ln V was on average 1.0 eV from the measured one and its dE/dP 7 meV per GPa, though a soft crystal's error per GPa can be many times that."}, "notes": ["The slopes leave out spin–orbit coupling, which can change them.", "The remaining notes are on the crystal's structure and ground state.", "r²SCAN puts Cu's and Ag's filled d levels too high, so such a compound's gap is typically 0.6 to 1.1 eV too narrow, and can close."], "values": {"gap_slope_with_pressure_meV_per_GPa": -19.9, "gap_slope_with_log_volume_eV": 1.64, "least_direct_gap_slope_with_log_volume_eV": 1.64, "hydrostatic_bulk_modulus_GPa": 82.4}, "structure": {"cell": {"a": 7.321, "b": 7.398, "c": 10.643}, "sites": [["Cu", "4e", 0, 0.25, 0.6203], ["In", "4a", 0, 0, 0], ["Hf", "4c", 0.25, 0.25, 0.25], ["S", "8h", 0, 0.0093, 0.2546], ["S", "8i", 0.2469, 0.25, 0.0085]], "relaxed_in": "r²SCAN", "starting_structure": "a calculated one from the Alexandria database"}, "ground_state": {"method": "r²SCAN", "program": "dft", "energy_above_hull_meV_per_atom": 26, "band_gap_eV": 0.54, "band_gap_with_spin_orbit_eV": 0.54, "magnetic_order": "none"}, "notes_on_the_results": {"notes": ["With 2% less and more volume (steps of 0.02 in ln V), and the shape and atoms relaxed, the pressure changes by +1.73 and −1.56 GPa, which is a bulk modulus of 82.4 GPa. Each 1% of volume changes a by 0.30%, b by 0.31% and c by 0.39%.", "The r²SCAN gap changes by −35 meV when squeezed and by +31 meV when stretched, so dE/d ln V is 1.64 eV and dE/dP is −19.9 meV per GPa.", "The gap stays direct, so the least direct gap has nearly the same slope."]}, "run_times": {"this_property": ["r²SCAN relaxation in a fixed cell, 6 runs (14 atoms, 5×5×5 k-mesh): from 9 s (1 step) to 18 s (5 steps) on 16 vCPUs (AMD EPYC), summing to 81 s.", "r²SCAN single point with band energies, 3 runs (14 atoms, 72 k-points, bands at 37 k-points): 20 to 22 s each on 4 vCPUs (AMD EPYC), summing to 63 s.", "Together these used 26 vCPU-minutes."]}}